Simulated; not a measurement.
{"formula": "Rb2KInH6", "space_group": "Fm-3m", "property": "electric field gradients and quadrupole couplings", "method": {"name": "r²SCAN", "program": "dft", "known_error": "In our tests on 74 crystals, 83 quadrupole couplings of various elements lay typically 10% from the measured ones, and within 25% four times in five, though small ones can be far off."}, "notes": ["The gradients are for atoms at rest. Vzz is the tensor's principal value of largest size. A coupling is the size of eQVzz/h, for the isotope's tabulated quadrupole moment Q (Stone, IAEA, INDC(NDS)-0833, 2021).", "Spin–orbit coupling is left out, which can move the gradients at and beside In. In our tests it moved some heavy elements' by next to nothing, and Bi's in Bi₂Se₃ by over half.", "Our tests had no ²H.", "The remaining notes are on the crystal's structure and ground state.", "The gap in r²SCAN is typically 20 to 30% too narrow, by our tests."], "structure": {"cell": {"a": 8.975}, "sites": [["Rb", "8c", 0.25, 0.25, 0.25], ["K", "4a", 0, 0, 0], ["In", "4b", 0.5, 0.5, 0.5], ["H", "24e", 0.2824, 0, 0]], "relaxed_in": "r²SCAN", "starting_structure": "a calculated one from the Alexandria database"}, "values": {"sites": {"Rb": {"Vzz_1e21_V_per_m2": 0.0}, "K": {"Vzz_1e21_V_per_m2": 0.0}, "In": {"Vzz_1e21_V_per_m2": 0.0}, "H": {"Vzz_1e21_V_per_m2": 0.48, "asymmetry": 0.0, "Vzz_axis": "along ⟨100⟩ (towards a neighbouring In)", "isotope": "2H", "quadrupole_coupling_size_MHz": 0.033, "highest_NQR_line_MHz": 0.025}}}, "ground_state": {"method": "r²SCAN", "program": "dft", "energy_above_hull_meV_per_atom": 28, "magnetic_order": "none"}, "notes_on_the_results": {"notes": ["Among the atoms of H, Vzz lies along 3 different directions."]}, "run_times": {"this_property": ["r²SCAN single point with electric field gradients (10 atoms, 6×6×6 k-mesh): 8 s on 4 vCPUs (Intel Xeon)."]}}